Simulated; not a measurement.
{"formula": "Ti3VFe8", "space_group": "R3m", "property": "magnetic ground state among collinear orders", "method": {"name": "r²SCAN", "program": "dft", "known_error": "On metals of V to Ni other than oxides and halides in our tests, it told rightly whether a magnet has a net moment or is an antiferromagnet in 82 of 96, made strong magnets' net moments 14% too large on average, and gave moments to 13 of 22 that have no magnetic order. Its competing phases and elements may have used any of our builds. Put on one zero, their energies agreed within 0.13 meV per atom in nine of ten, but about one magnetic run in fifty ended in another state."}, "notes": ["The moments are spins alone, and a site's is that within a sphere whose radius is about 0.4 of its atom's shortest bond.", "A label such as Ti1 counts that element's sites, in the structure's order.", "Moments that are too large can reverse the polarisation's sign, as they do in iron.", "r²SCAN puts the magnetic metals Cr, Fe and Co too low in energy beside many of their compounds, so one that has been made can seem unstable, most of all where that element is among its competing phases.", "In our tests r²SCAN made most magnetic metals' net moments too large, a few by over half. A weak moment can be several times too large, and even a large one may not be real."], "caution": "Some of these results are doubtful; see the notes after them.", "structure": {"cell": {"a": 4.812, "c": 23.537}, "sites": [["Ti", "3a", 0, 0, 0], ["Ti", "3a", 0, 0, 0.1253], ["Ti", "3a", 0, 0, 0.501], ["V", "3a", 0, 0, 0.6258], ["Fe", "3a", 0, 0, 0.3129], ["Fe", "3a", 0, 0, 0.8134], ["Fe", "9b", 0.1664, 0.8336, 0.3961], ["Fe", "9b", 0.167, 0.833, 0.8969]], "relaxed_in": "r²SCAN", "starting_structure": "a guess, made by putting other elements into a structure that a learned potential had relaxed, and scaling its cell"}, "values": {"magnetic_order": "ferrimagnetic", "kind_of_order_is_decided_in_this_method": true, "net_moment_μB_per_formula_unit": 12.4, "magnetisation_T": 0.92, "site_moments_μB": {"Ti1": -0.99, "Ti2": -1.02, "Ti3": -1.0, "V": -2.17, "Fe1": 2.4, "Fe2": 2.49, "Fe3": 2.46, "Fe4": 2.46}, "spin_polarisation_at_fermi_level_percent": -23, "list_of_orders": [{"order": "the ground state's order (spins opposed in none of the Fe1–Fe4 pairs at 2.39 Å, none of the Fe1–Fe3 pairs at 2.40 Å, none of the Fe2–Fe4 pairs at 2.41 Å, none of the Fe2–Fe3 pairs at 2.42 Å, all of the Fe4–Ti1 pairs at 2.80 Å and all of the Fe3–V pairs at 2.81 Å)", "energy_meV_per_magnetic_atom": 0}, {"order": "spins opposed in none of the Fe1–Fe4 pairs at 2.39 Å, none of the Fe1–Fe3 pairs at 2.40 Å, none of the Fe2–Fe4 pairs at 2.41 Å, none of the Fe2–Fe3 pairs at 2.42 Å and all of the Fe4–Ti1 pairs at 2.80 Å (no moment on V)", "energy_meV_per_magnetic_atom": 33}, {"order": "the ground state's order (spins opposed in none of the Fe1–Fe4 pairs at 2.39 Å, none of the Fe1–Fe3 pairs at 2.40 Å, none of the Fe2–Fe4 pairs at 2.41 Å, none of the Fe2–Fe3 pairs at 2.42 Å, all of the Fe4–Ti1 pairs at 2.80 Å and all of the Fe3–V pairs at 2.81 Å) with other moments on V", "energy_meV_per_magnetic_atom": 33}, {"order": "spins opposed in all of the Fe1–Fe4 pairs at 2.39 Å, none of the Fe1–Fe3 pairs at 2.40 Å, none of the Fe2–Fe4 pairs at 2.41 Å, none of the Fe2–Fe3 pairs at 2.42 Å, none of the Fe4–Ti1 pairs at 2.80 Å and none of the Fe3–V pairs at 2.81 Å (1.7 μB on V)", "energy_meV_per_magnetic_atom": 69}]}, "ground_state": {"method": "r²SCAN", "program": "dft", "energy_above_hull_meV_per_atom": 47}, "notes_on_the_results": {"notes": ["By their coarse meshes of k-points, the list's energies can be several meV off.", "The polarisation is averaged over about 0.1 eV, and is negative since it favours the minority spin.", "Spins are parallel out to 2.42 Å, and opposed in all of the Fe3–V pairs at 2.81 Å and in all of the Fe4–V pairs at 2.82 Å.", "This is the lowest state found from 48 collinear starts. The list's distances and energies, per V or Fe atom, are from rougher runs with fewer k-points, on the structure relaxed from parallel spins. Some spins of a parallel start turned over by themselves, so there is no relaxed parallel state to compare with. The list leaves out further states, from +33 up."]}}